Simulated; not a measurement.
{"formula": "Ca4Zn3", "space_group": "R-3m", "property": "optical response and colour of a metal", "method": {"name": "r²SCAN", "program": "dft", "known_error": "In our tests on 21 metals, its reflectance near 633 nm missed the measured one by 4 percentage points in the median, but by 19 to 28 in copper, TiN and AuAl₂, and in an earlier test by 38 in VN."}, "notes": ["The spectrum is that of independent particles, without local fields or spin–orbit coupling. The free electrons' damping isn't calculated, but taken as 0.1 eV. The transitions between bands are smeared by 0.1 eV, and their lifetimes, which would smooth peaks and dips, are left out.", "A reflectance is a flat surface's at normal incidence, and the colour is that of its mirror reflection in daylight. They and ε are means over polarisations. The film is free-standing and has that mean ε, and the sunlight is AM1.5G. The sphere is far smaller than the wavelength, and a value for a range is a mean over photon energy.", "The lowest plasmon is taken as the first energy at which ε₁ rises through zero with an ε₂ under 2, or under 5 if that zero is sharp. The strongest peak of energy loss can lie far higher. Over 8 eV ε₁ often grazes zero, so the plasmon can be many eV wide, and another zero could have counted. Its energy hasn't been tested against measurement."], "values": {"unscreened_plasma_energy_of_free_electrons_eV": 2.97, "least_unscreened_plasma_energy_over_polarisations_eV": 2.86, "polarisation_of_plasmon_and_onset": "none, as they are those of the mean ε", "lowest_plasmon_eV": 9.62, "interband_onset_eV": null, "reflectance_percent": {"450 nm": 48, "550 nm": 61, "633 nm": 67, "650 nm": 69}, "permittivity_at_633_nm": {"ε1": -7.8, "ε2": 6.7}, "interband_ε2": {"0.5 eV": 131, "0.75 eV": 82, "1 eV": 29, "1.25 eV": 17, "1.5 eV": 11, "2 eV": 6.5, "3 eV": 5.2, "5 eV": 3.3}, "plasmonic_quality_−ε1/ε2_at_633_nm": 1.2, "colour_CIELAB": {"L*": 82, "a*": 3, "b*": 12, "C*": 12}, "sunlight_absorbed_by_an_opaque_piece_percent": 30, "daylight_through_a_10_nm_film_percent": 53, "width_of_hyperbolic_range_eV": 0.0, "absorption_of_a_small_sphere_in_water_um2_per_um3": {"400 to 700 nm": 43, "700 to 1350 nm": 4.6}, "mean_interband_ε2_from_800_to_2500_nm": 49}, "structure": {"cell": {"a": 5.185, "c": 25.032}, "sites": [["Ca", "6c", 0, 0, 0.1247], ["Ca", "6c", 0, 0, 0.3755], ["Zn", "3a", 0, 0, 0], ["Zn", "6c", 0, 0, 0.2525]], "relaxed_in": "r²SCAN", "starting_structure": "a calculated one from the Alexandria database"}, "ground_state": {"method": "r²SCAN", "program": "dft", "energy_above_hull_meV_per_atom": 57, "magnetic_order": "none"}, "notes_on_the_results": {"notes": ["The free electrons' plasma energy is 2.97 eV (2.9 across c and 3.2 along c). The mean ε₁ first rises through zero at 0.27 eV, but with an ε₂ of 150 that is too damped to count as a plasmon. The lowest zero that is sharp, or has little loss, is the plasmon at 9.62 eV.", "Up to 8 eV, the mean ε₂ of the transitions between bands has local peaks of 5.6 at 4.4 eV and 2.2 at 7.4 eV. It is already over 1 at 0.3 eV, the lowest energy that is looked at, so no onset is given. A clear window, in which it stays under 1 just above the plasmon, is looked for only where the plasmon lies under 5 eV.", "At 633 nm, depending on the polarisation, it reflects 64% across c and 72% along c, a contrast of 8 points.", "Between 0.5 and 5 eV, a small sphere of it in water absorbs with its most prominent peak at 3.52 eV, where its cross-section for each volume is 77 μm² per μm³ and ε is −2.0 + 3.9i for the polarisation that absorbs most. By 5 eV that cross-section has risen further, to 134. The sphere's plasmon needs ε₁ near −3.5 and a small ε₂.", "From 0.3 eV, the lowest energy that is looked at, to 0.51 eV, ε₁ is negative for one polarisation and positive for another. But to count as hyperbolic it has to be larger in size than ε₂ in both, and no such range is 0.05 eV wide. Within that stretch it comes nearest at 0.30 eV, where ε is 20 + 141i across c and −11 + 153i along c."]}, "run_times": {"this_property": ["r²SCAN single point with independent-particle optics (7 atoms, 338 k-points, 169-point k-mesh for the optics, 113 bands, k·p interpolation between the k-points): 65 s on 4 vCPUs (AMD EPYC)."]}}